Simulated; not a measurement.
{"fragment": "SiH3SiH2SiH2", "formula": "Si3H7", "covered_by": "F*, 8 in the cell, or 5.1 a nm²", "face": "PtSi(011)", "about": "Part of a network of reactions for the thermal atomic layer deposition of PtSi on itself. The slab was cut from the crystal at rev-vdW-DF2's lattice (a = 5.657, b = 3.626, c = 5.967 Å), and is 8.2 Å thick, with its lowest 50% of atoms held and Si outermost. In rev-vdW-DF2 it had the lowest surface energy of 37 endings of 9 low-index faces that aren't polar, each in its smallest cell, at chemical potentials midway between those of the film's equilibria with its two neighbouring solids. In rev-vdW-DF2's tests of this slab with Cl, CO and an adatom, a finer k-mesh than the energies' moved an energy of adsorption by up to 0.02 eV (1.4%), and more held layers by 0.11 eV (9.7%), where the percentages are of those energies' mean size.", "method": "Plane-wave PAW DFT in our DFT code. rev-vdW-DF2 made the structures and vibrations, from starts that learned potentials proposed, and r²SCAN+rVV10, optB88-vdW and RPBE are single points on those structures. optB88-vdW is close kin to rev-vdW-DF2, so their agreement shows little. RPBE has no dispersion, so it binds large fragments too weakly, to the slab and to each other. A star marks what is adsorbed. Energies are electronic, with no zero-point energy unless they say so. PET-MAD ran with D3 dispersion. The slab is Pt48Si48, with its lowest 48 atoms held, in a cell of 1.58 nm² by 27.5 Å, with a dipole correction. Its k-mesh is 2×2 shifted for structures and 2×2 shifted for energies, which are extrapolated from a Gaussian smearing of 0.2 eV. Each energy had a search for lower electronic states. rev-vdW-DF2's also tested for a magnet, and the other methods have spin only where it found one. In a bond or a structure the slab's atoms are marked (s) and the layer's (l), and z is from the slab's highest atom under the layer alone. Atoms count as bonded within 1.22 times the sum of their covalent radii plus 0.1 Å, and hollows of different stacking aren't told apart. Wavenumbers are with the slab held still, so by the reduced mass the stretch of a bond to one of its atoms is too low, by up to about half where that atom is much the lighter. The layer is held still too, so the stretch of a heavy atom's bond to one of its light atoms can be several times too low. The layer's copies are spectators, and whatever the equation names is added to them. Every structure has that same count, which stay whole on the slab but are arranged anew, and its energy is taken against the layer alone, as its own search arranged it, which needn't be the lowest way. What is added can squeeze the spectators into the rest of a small cell, which can cost more than on a wide face at this coverage. Only a metal atom that is added, bare or in a complex, may bond to spectators, and not if one of its ligands is their like. Any other bond to one counts as another species, and so as another step. Whether such a layer would form, or last at a process's temperature, isn't tested here.", "the_layer_alone_in_rev-vdW-DF2": {"copies_by_their_bonds": {"F to 1 Si": 8}}, "known_errors": ["Against 9 binding energies of H, O and small molecules on Ru, Rh and Ir, derived from measurements, the mean absolute error was 0.33 eV (29% of the mean size) in rev-vdW-DF2, 0.49 (43%) in r²SCAN+rVV10, 0.33 (29%) in optB88-vdW and 0.29 (25%) in RPBE. In rev-vdW-DF2, all of them were too strong. RPBE's error is mostly that of NH₃ and two alkanes, which it binds too weakly or not at all. In rev-vdW-DF2, 7 differences between them of over 0.2 eV (0.61 on average) were 25% off, and 100% had the right sign. So rev-vdW-DF2 missed our pass mark (0.2 eV and 25%, with differences under 50% off and 85% right in sign). Trends between faces are barely tested. No measured case had a halogen, a precursor or a large ligand, or was on Mo or a compound.", "That check is of clean faces. Among spectators only two values were checked, water's binding among O on Ru and CO's barrier to burning among O on Rh (with 0.44 of a layer, against the measured 0.5), and the mean absolute error was 0.18 eV (20% of the mean size) in rev-vdW-DF2, 0.33 (37%) in r²SCAN+rVV10, 0.18 (21%) in optB88-vdW and 0.27 (30%) in RPBE. These are too few for a pass.", "A lower arrangement may exist. A fragment that is no step's reactant has seldom had such a start.", "Of 161 random states and tops on covered faces, a search twice as long from another seed found one lower by over 0.1 eV for 29 (18%), by 1.12 eV at most, and only a higher one for 25. It found one for 1 of the 2 that had none.", "In 14 random cases with no spin in the narrower cells, VASP's r²SCAN+rVV10 gave the saddles' heights over their two ends within 0.008 eV of this program's on average (1.0% of their mean size), and 0.04 eV at worst."], "search": "The learned potential PET-MAD relaxed 64 starts, and then 32 changes to the lowest. Some were set aside, as one of the slab's atoms left its site (31 starts); it bonded to a spectator (15 starts); a spectator rose out of contact with the slab (5 starts). Another learned potential relaxed the lowest again. DFT relaxed 5 of the proposed structures.", "reaction": "3 SiH4(g) → SiH3SiH2SiH2* + 2.5 H2(g)", "its_energy_eV": {"covered": {"rev-vdW-DF2": -0.4, "r²SCAN+rVV10": -0.47, "optB88-vdW": -0.43, "RPBE": 0.71, "range": "1.18 eV, 235% of their mean size (0.07 eV without RPBE)", "signs": "differ, but only by RPBE's"}, "clean": {"rev-vdW-DF2": -1.06, "r²SCAN+rVV10": -1.19, "optB88-vdW": -1.08, "RPBE": -0.27}}, "rise_from_the_clean_face_eV": {"rev-vdW-DF2": 0.66, "r²SCAN+rVV10": 0.73, "optB88-vdW": 0.65, "RPBE": 0.98, "range": "0.33 eV, 44% of their mean size (0.08 eV without RPBE)", "signs": "agree"}, "in_rev-vdW-DF2": {"bonded": "Si to 1 Pt", "bonded_on_the_clean_face": "Si to 1 Si", "bonds_to_the_slab_Å": {"Si1–Pt(s)": [2.5]}, "own_bonds_Å": {"Si1–H2": 1.5, "Si1–H3": 1.49, "Si1–Si4": 2.35, "Si4–H5": 1.51, "Si4–H6": 1.49, "Si4–Si7": 2.35, "Si7–H8": 1.49, "Si7–H9": 1.49, "Si7–H10": 1.49}, "bader_charge_e": 0.4, "bader_charges_e": {"Si1": 1.53, "Si4": 1.27, "Si7": 2.01}, "work_function_eV": {"the_layer_alone": 6.17, "with_it": 5.91}, "wavenumbers_cm-1": "41 49 69 93 102 106 143 252 389 399 407 443 483 518 632 639 697 734 841 902 908 913 920 2026 2121 2149 2151 2159 2162 2178", "to_the_nearest_spectators_Å": ["Si4–F(l) 3.00", "Si1–F(l) 3.17", "Si1–F(l) 3.27"], "structure_Å": "Si1 0.00 0.00 1.80; H2 -0.46 1.40 2.04; H3 1.20 -0.22 2.65; Si4 -1.52 -1.58 2.65; H5 -2.60 -1.98 1.68; H6 -0.70 -2.79 2.94; Si7 -2.44 -0.76 4.65; H8 -3.27 0.45 4.40; H9 -3.28 -1.82 5.29; H10 -1.32 -0.41 5.57; Pt(s) 0.73 -0.15 -0.59; F(l) -3.22 0.65 1.56; F(l) 2.86 1.35 1.66; F(l) 1.87 -2.66 1.55"}, "run_times": ["a search for a fragment's layers with the learned potential PET-MAD (120 atoms): 4,439 s on 16 vCPUs (AMD EPYC).", "anneals by molecular dynamics, and relaxations with a learned potential, and not DFT (104 atoms): 102 s on one shared H100.", "relaxations with a learned potential, and not DFT, 2 runs (104 to 114 atoms): 1 s each on one shared H100.", "rev-vdW-DF2 relaxation of a slab in our DFT code, 8 runs (104 to 114 atoms): 104 to 391 s each on 16 vCPUs (AMD EPYC, Intel Xeon).", "rev-vdW-DF2 single point on a slab in our DFT code, with a search for lower electronic states, 5 runs (104 to 114 atoms): 37 to 916 s each on 16 vCPUs (AMD EPYC, Intel Xeon).", "a search for a fragment's poses with the learned potential PET-MAD (106 atoms): 234 s on 16 vCPUs (AMD EPYC).", "a search for a fragment's poses among spectators with the learned potential PET-MAD (114 atoms): 499 s on 16 vCPUs (Intel Xeon).", "r²SCAN+rVV10 single point on a slab in our DFT code, with a search for lower electronic states, 2 runs (104 to 114 atoms): 185 to 279 s each on 16 vCPUs (AMD EPYC, Intel Xeon).", "optB88-vdW single point on a slab in our DFT code, with a search for lower electronic states, 2 runs (104 to 114 atoms): 48 to 79 s each on 16 vCPUs (AMD EPYC, Intel Xeon).", "RPBE single point on a slab in our DFT code, with a search for lower electronic states, 2 runs (104 to 114 atoms): 28 to 48 s each on 16 vCPUs (AMD EPYC, Intel Xeon).", "rev-vdW-DF2 force constants of an adsorbate by finite differences in our DFT code, 2 runs (114 atoms): 638 to 998 s each on 16 vCPUs (AMD EPYC, Intel Xeon)."]}